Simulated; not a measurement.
{"formula": "TiCuGa", "space_group": "P-6m2", "property": "relaxed structure and formation energy", "method": {"name": "r²SCAN", "program": "dft", "known_error": "On alloys and other crystals with few anions or none in our tests, it missed measured formation enthalpies by 0.05 eV per atom and volumes by 1.5% on average. Its competing phases and elements may have used any of our builds. Put on one zero, their energies agreed within 0.13 meV per atom in nine of ten, but about one magnetic run in fifty ended in another state."}, "notes": ["A learned potential took the relaxation's first steps, and DFT finished it. No distortion of lower symmetry was looked for, except any that an order of spins or orbitals brings, so the crystal may be unstable against one.", "The hull is built from a list of measured and predicted phases of these elements, in the same method. Most of those were relaxed by a learned potential and then loosely by DFT, which in a few left the potential's cell as it was.", "In our tests the cohesive energies of 22 transition metals missed by 0.4 eV per atom on average, and a compound carries its elements' errors in proportion.", "The states at the Fermi level are averaged over about 0.1 eV.", "The formation energy is relative to ω-Ti (lower in r²SCAN than its usual form), fcc Cu and α-Ga."], "caution": "Some of these results are doubtful; see the notes after them.", "structure": {"cell": {"a": 4.146, "c": 2.897}, "sites": [["Ti", "1a", 0, 0, 0], ["Cu", "1d", "1/3", "2/3", 0.5], ["Ga", "1f", "2/3", "1/3", 0.5]], "relaxed_in": "r²SCAN", "before_relaxation": {"source": "a calculated one from the Alexandria database", "space_group": "P-6m2", "cell": {"a": 4.204, "c": 2.883}, "sites": [["Ti", "1a", 0, 0, 0], ["Cu", "1d", "1/3", "2/3", 0.5], ["Ga", "1f", "2/3", "1/3", 0.5]]}}, "values": {"formation_energy_eV_per_atom": -0.371, "energy_above_hull_meV_per_atom": 8, "cohesive_energy_eV_per_atom": 4.18, "band_gap_eV": 0.0, "states_at_fermi_level_per_eV_per_atom": 0.62, "unenhanced_sommerfeld_coefficient_mJ_per_K2_per_mol_of_atoms": 1.47, "density_g_per_cm3": 6.98, "volume_Å3_per_atom": 14.37, "magnetic_order": "antiferromagnetic", "kind_of_order_is_decided_in_this_method": true, "net_moment_μB_per_formula_unit": 0.0, "dimensions_of_bonding": 3, "is_polar": false, "nearest_neighbours_Å": {"Cu–Ga": 2.39, "Ti–Ga": 2.8}, "neighbours": {"Ti": "6 Ga at 2.80 Å, 6 Cu at 2.80 Å and 2 Ti at 2.90 Å", "Cu": "3 Ga at 2.39 Å, 6 Ti at 2.80 Å and 2 Cu at 2.90 Å", "Ga": "3 Cu at 2.39 Å, 6 Ti at 2.80 Å and 2 Ga at 2.90 Å"}, "lowest_mixture_of_other_formulas": [{"formula": "Cu2TiGa", "space_group": "Fm-3m", "share_of_atoms": 0.667, "formation_energy_eV_per_atom": -0.265, "structure_is_from": "the Materials Project"}, {"formula": "TiGa", "space_group": "P4/mmm", "share_of_atoms": 0.333, "formation_energy_eV_per_atom": -0.527, "structure_is_from": "the Materials Project"}], "energy_above_that_mixture_meV_per_atom": -19}, "notes_on_the_results": {"notes": ["The crystal lies 8 meV per atom above another structure of this formula, one built by analogy with a form of HfCuGa, in space group P6_3/mmc. That structure has a formation energy of −0.379 eV per atom and 14.4 Å³ per atom, and is listed with 6 atoms in its primitive cell. On its own mesh of k-points, that structure's gap is zero in r²SCAN.", "DFT often gives a metal weak moments that the real one lacks, so this one's may not be real."]}, "run_times": {"relaxation_and_ground_state": ["The learned potential PET-MAD, first guess at the structure, which DFT may not use (3 atoms): 12 s on 4 vCPUs (AMD EPYC).", "r²SCAN single point, 7 runs: from 6 s (3 atoms, 972 k-points, light settings) to 25 s (6 atoms, 600 k-points, spin-polarised, light settings) on 4 vCPUs (AMD EPYC), summing to 96 s.", "r²SCAN single point (6 atoms, 2,944 k-points, spin-polarised): 24 s on 16 vCPUs (AMD EPYC).", "r²SCAN relaxation (3 atoms, 1,053 k-points, spin-polarised, 5 steps): 18 s on 4 vCPUs (AMD EPYC).", "r²SCAN relaxation, 2 runs (spin-polarised, 5 steps): 15 s (3 atoms, 5,888 k-points) and 36 s (6 atoms, 2,944 k-points) on 16 vCPUs (AMD EPYC).", "r²SCAN single point with band energies (6 atoms, 2,944 k-points, bands at 412 k-points, spin-polarised): 31 s on 16 vCPUs (AMD EPYC).", "Together these used 37 vCPU-minutes."]}}